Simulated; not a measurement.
{"formula": "K3LaTe2O9", "space_group": "P6_3/mmc", "property": "Raman spectrum", "method": {"name": "harmonic modes at Γ, from force constants, Born charges and Raman tensors by perturbation theory in r²SCAN, with Placzek's formula for a powder's areas at 532 nm and 300 K, off resonance", "program": "The DFT code, with our own scripts for the modes, their symmetries and their areas", "known_error": "In our tests on 40 insulators, half of 110 measured Raman lines were met within 1.4%, and nine in ten within 7%; none of those crystals had an imaginary mode at Γ."}, "notes": ["Strongest means of largest area. Widths aren't calculated, and a narrow line may stand taller.", "Only a few kinds of bond are examined in naming a mode's motion, so it may also stretch others.", "The values leave out spin–orbit coupling.", "The remaining notes are on the crystal's structure and ground state.", "The gap in r²SCAN is typically 20 to 30% too narrow, by our tests."], "caution": "Some of these results are doubtful; see the notes after them.", "values": {"lines_allowed_by_symmetry": 19, "strongest_line_cm-1": null, "strongest_line_percent_of_area": null, "strongest_line_efficiency_1e-9_per_cm_per_sr": null, "total_efficiency_1e-9_per_cm_per_sr": null, "lines": [{"frequency_cm-1": 48, "symmetry": "E1g", "area_percent_of_strongest": null, "kinetic_energy_and_motion": "O 72%, Te 25%; turns Te₂O₉ groups"}, {"frequency_cm-1": 70, "symmetry": "E2g", "area_percent_of_strongest": null, "kinetic_energy_and_motion": "K 39%, Te 35%, O 26%; shifts Te₂O₉ groups"}, {"frequency_cm-1": 89, "symmetry": "A1g", "area_percent_of_strongest": null, "kinetic_energy_and_motion": "K 99%"}, {"frequency_cm-1": 113, "symmetry": "E1g", "area_percent_of_strongest": null, "kinetic_energy_and_motion": "K 95%"}, {"frequency_cm-1": 115, "symmetry": "E2g", "area_percent_of_strongest": null, "kinetic_energy_and_motion": "K 67%, O 22%"}, {"frequency_cm-1": 123, "symmetry": "E2g", "area_percent_of_strongest": null, "kinetic_energy_and_motion": "K 91%"}, {"frequency_cm-1": 175, "symmetry": "E2g", "area_percent_of_strongest": null, "kinetic_energy_and_motion": "O 86%; bends Te₂O₉ groups"}, {"frequency_cm-1": 222, "symmetry": "E1g", "area_percent_of_strongest": null, "kinetic_energy_and_motion": "Te 63%, O 36%; bends Te₂O₉ groups"}, {"frequency_cm-1": 283, "symmetry": "A1g", "area_percent_of_strongest": null, "kinetic_energy_and_motion": "Te 57%, O 43%; bends Te₂O₉ groups"}, {"frequency_cm-1": 308, "symmetry": "E1g", "area_percent_of_strongest": null, "kinetic_energy_and_motion": "O 98%; bends Te₂O₉ groups"}, {"frequency_cm-1": 322, "symmetry": "E2g", "area_percent_of_strongest": null, "kinetic_energy_and_motion": "O 94%; bends Te₂O₉ groups"}, {"frequency_cm-1": 407, "symmetry": "A1g", "area_percent_of_strongest": null, "kinetic_energy_and_motion": "O 63%, Te 36%; bends Te₂O₉ groups"}, {"frequency_cm-1": 425, "symmetry": "E2g", "area_percent_of_strongest": null, "kinetic_energy_and_motion": "O 81%, Te 19%; bends Te₂O₉ groups"}, {"frequency_cm-1": 450, "symmetry": "E1g", "area_percent_of_strongest": null, "kinetic_energy_and_motion": "O 98%; stretches Te–O antisymmetrically"}, {"frequency_cm-1": 557, "symmetry": "E2g", "area_percent_of_strongest": null, "kinetic_energy_and_motion": "O 93%; stretches Te–O"}, {"frequency_cm-1": 662, "symmetry": "A1g", "area_percent_of_strongest": null, "kinetic_energy_and_motion": "O 99%; stretches Te–O symmetrically"}, {"frequency_cm-1": 697, "symmetry": "E2g", "area_percent_of_strongest": null, "kinetic_energy_and_motion": "O 92%; stretches Te–O antisymmetrically"}, {"frequency_cm-1": 698, "symmetry": "E1g", "area_percent_of_strongest": null, "kinetic_energy_and_motion": "O 92%; stretches Te–O antisymmetrically"}, {"frequency_cm-1": 825, "symmetry": "A1g", "area_percent_of_strongest": null, "kinetic_energy_and_motion": "O 94%; stretches Te–O symmetrically"}], "optical_modes_by_where_symmetry_allows_them": {"Raman": "5A1g + 6E1g + 8E2g", "infrared": "6A2u + 8E1u", "neither Raman nor infrared": "A1u + 2A2g + 6B1g + 2B1u + B2g + 6B2u + 7E2u"}, "mean_electronic_permittivity": 3.15}, "structure": {"cell": {"a": 6.075, "c": 15.1}, "sites": [["K", "2b", 0, 0, 0.25], ["K", "4f", "1/3", "2/3", 0.1172], ["La", "2a", 0, 0, 0], ["Te", "4f", "1/3", "2/3", 0.6561], ["O", "6h", 0.5288, 0.0576, 0.25], ["O", "12k", 0.1794, 0.3588, 0.5946]], "relaxed_in": "r²SCAN", "starting_structure": "a measured one from the Crystallography Open Database"}, "ground_state": {"method": "r²SCAN", "program": "dft", "energy_above_hull_meV_per_atom": 0, "magnetic_order": "none"}, "notes_on_the_results": {"notes": ["Its lines under 50 cm⁻¹ aren't counted among the strongest, in the shares or in the efficiencies. They lie close to the laser's own line, and their areas go nearly as the inverse square of an unsure frequency. As calculated, and in percent of the strongest line above 50 cm⁻¹, the area is 2 at 48 cm⁻¹.", "By the unsettled areas, the line of largest area above 50 cm⁻¹, at 825 cm⁻¹ and of symmetry A1g, has an efficiency of 200 × 10⁻⁹ per cm and steradian, and 30% of the area of all the lines above 50 cm⁻¹. Together, they have 658 × 10⁻⁹ per cm and steradian.", "The line at 698 cm⁻¹ is 92% as strong as the strongest, so a small error could make them change places.", "No strongest line or area counts as a value, since the structure is unstable as calculated.", "In the vibration at 825 cm⁻¹, with the largest move of an atom taken as 0.1 Å, the first-order changes of length include −0.01 to +0.11 Å for Te–O (1.87 to 2.03 Å long, and changing most at 1.87) and −0.10 Å for La–O (2.37 Å long).", "For the three strongest lines above 50 cm⁻¹ by the unsettled areas, the sites with at least 15% of the kinetic energy are: O2 (94%) in the A1g line at 825 cm⁻¹; O2 (91%) in the E1g line at 698 cm⁻¹; O2 (92%) in the E2g line at 697 cm⁻¹. An element's sites are numbered in the structure's order.", "An imaginary frequency means that in r²SCAN the crystal would distort along that vibration. Moving the atoms along the vibration at 35i cm⁻¹ would lower the space group to P6_3/m.", "An imaginary mode, A2g at 35i cm⁻¹, isn't Raman-active, and so isn't among the lines.", "Its harmonic spectrum, by frozen waves, has a mode of 35i cm⁻¹ at Γ, so the crystal may distort at 0 K, and all of this is for the undistorted structure."]}, "run_times": {"this_property": ["r²SCAN DFPT Γ-point phonons, permittivity and Born charges with their ground state (30 atoms, 32 k-points, further k-points of its own for the field's response): 6.9 min on 4 vCPUs (Intel Xeon 6975P-C).", "r²SCAN DFPT Raman tensors and χ⁽²⁾ with their ground state (30 atoms, 9 k-points, 32-point k-mesh for the density and further k-points of its own for the field's response): 3.9 min on 16 vCPUs (Intel Xeon).", "Together these used 90 vCPU-minutes."]}}